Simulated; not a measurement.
{"formula": "K2CdGeTe4", "space_group": "I-42m", "property": "relaxed structure and formation energy", "method": {"name": "r²SCAN+rVV10", "program": "dft"}, "notes": ["A learned potential took the relaxation's first steps, and DFT finished it. No distortion of lower symmetry was looked for, except any that an order of spins or orbitals brings, so the crystal may be unstable against one.", "The values with spin–orbit coupling rest on a further run, with no atom moved. All the others leave it out.", "The hull is built from a list of measured and predicted phases of these elements, in the same method. Most of those were relaxed by a learned potential and then loosely by DFT, which in a few left the potential's cell as it was.", "The formation energy is relative to bcc K, hcp Cd, diamond Ge and trigonal Te.", "Our list of phases has no other structure of this formula, so none was compared.", "Without spin–orbit coupling, a narrow gap in r²SCAN+rVV10 of a compound of Sb, Te, Hg or Tl can be too wide as well as too narrow.", "With spin–orbit coupling a gap in r²SCAN+rVV10 is usually too narrow, so it needn't be nearer the real one than the gap without."], "values": {"formation_energy_eV_per_atom": -0.726, "energy_above_hull_meV_per_atom": 0, "cohesive_energy_eV_per_atom": 2.88, "band_gap_eV": 0.7, "gap_is_direct": false, "least_direct_gap_eV": 0.84, "density_g_per_cm3": 4.91, "volume_Å3_per_atom": 32.72, "magnetic_order": "none", "formation_energy_with_spin_orbit_eV_per_atom": -0.723, "band_gap_with_spin_orbit_eV": 0.58, "least_direct_gap_with_spin_orbit_eV": 0.81, "dimensions_of_bonding": 3, "is_polar": false, "nearest_neighbours_Å": {"Ge–Te": 2.62, "Cd–Te": 2.86, "K–Te": 3.55}, "neighbours": {"K": "8 Te (4 at 3.55 and 4 at 3.73 Å) and 2 K at 3.61 Å", "Cd": "4 Te at 2.86 Å [CdTe₄ tetrahedron, angles 92 to 119°]", "Ge": "4 Te at 2.62 Å [GeTe₄ tetrahedron, angles 104 to 112°]", "Te": "1 Ge at 2.62 Å, 1 Cd at 2.86 Å (Ge–Te–Cd 82°) and 4 K (2 at 3.55 and 2 at 3.73 Å)"}, "shortest_distances_of_other_pairs_Å": {"Cd–Ge": 3.61}, "lowest_mixture_of_other_formulas": [{"formula": "K2GeTe3", "space_group": "Cmce", "share_of_atoms": 0.75, "formation_energy_eV_per_atom": -0.757, "structure_is_by_analogy": true}, {"formula": "CdTe", "space_group": "F-43m", "share_of_atoms": 0.25, "formation_energy_eV_per_atom": -0.517, "structure_is_from": "the Materials Project"}], "energy_above_that_mixture_meV_per_atom": -29}, "structure": {"cell": {"a": 8.519, "c": 7.214}, "sites": [["K", "4c", 0, 0.5, 0], ["Cd", "2a", 0, 0, 0], ["Ge", "2b", 0, 0, 0.5], ["Te", "8i", 0.1709, 0.1709, 0.2759]], "relaxed_in": "r²SCAN+rVV10", "before_relaxation": {"source": "a calculated one, made by putting other elements into a structure from the Materials Project or the Crystallography Open Database and relaxing it with the learned potential PET-OMat", "space_group": "I-42m", "cell": {"a": 8.764, "c": 7.355}, "sites": [["K", "4c", 0, 0.5, 0], ["Cd", "2a", 0, 0, 0], ["Ge", "2b", 0, 0, 0.5], ["Te", "8i", 0.1674, 0.1674, 0.2762]]}}, "notes_on_the_results": {"notes": ["Through its 4 Te, Cd shares edges with 2 Ge. Through its 4 Te, Ge shares edges with 2 Cd. That count leaves out K.", "The relaxed crystal is itself among the listed phases, one from Alexandria.", "No moments survive from a start with parallel spins.", "The band gap is indirect, from a point near k = (0.22, 0.22, 0) to the zone-boundary point k = (1, 0, 0). The least direct gap lies at the zone-boundary point k = (1, 0, 0). Here k is in the reciprocal axes of the conventional cell."], "on_the_method": {"known_error": "On compounds with a large volume per atom in our tests, it missed measured formation enthalpies by 0.06 eV per atom and volumes by 1.7% on average. Its competing phases and elements may have used any of our builds. Put on one zero, their energies agreed within 0.13 meV per atom in nine of ten, but about one magnetic run in fifty ended in another state."}}, "run_times": {"relaxation_and_ground_state": ["The learned potential PET-MAD, first guess at the structure, which DFT may not use (8 atoms): 10 s on 4 vCPUs (Intel Xeon).", "r²SCAN+rVV10 single point, 4 runs (8 atoms): from 9 s (45 k-points) to 30 s (6×6×6 k-mesh) on 4 vCPUs (Intel Xeon), summing to 73 s.", "r²SCAN+rVV10 relaxation (8 atoms, 4×4×4 k-mesh, 5 steps): 26 s on 4 vCPUs (Intel Xeon).", "r²SCAN+rVV10 single point with band energies (8 atoms, 5×5×5 k-mesh, bands at 60 k-points): 11 s on 16 vCPUs (Intel Xeon).", "r²SCAN+rVV10 single point with band energies (8 atoms, 5×5×5 k-mesh, bands at 21 k-points): 23 s on 4 vCPUs (Intel Xeon).", "r²SCAN+rVV10+SOC single point with band energies, 2 runs (8 atoms, 45 k-points): 15 s (bands at 8 k-points) and 31 s (with a search for the band edges over many further k-points) on 16 vCPUs (Intel Xeon).", "Together these used 24 vCPU-minutes."]}}